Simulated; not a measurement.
{"formula": "Y3NiRh", "space_group": "P2_1/m", "property": "relaxed structure and formation energy", "method": {"name": "r²SCAN", "program": "dft", "known_error": "On alloys and other crystals with few anions or none in our tests, it missed measured formation enthalpies by 0.05 eV per atom and volumes by 1.5% on average. Its competing phases and elements may have used any of our builds. Put on one zero, their energies agreed within 0.13 meV per atom in nine of ten, but about one magnetic run in fifty ended in another state."}, "notes": ["A learned potential took the relaxation's first steps, and DFT finished it. No distortion of lower symmetry was looked for, except any that an order of spins or orbitals brings, so the crystal may be unstable against one.", "The hull is built from a list of measured and predicted phases of these elements, in the same method. Most of those were relaxed by a learned potential and then loosely by DFT, which in a few left the potential's cell as it was.", "In our tests the cohesive energies of 22 transition metals missed by 0.4 eV per atom on average, and a compound carries its elements' errors in proportion.", "The states at the Fermi level are averaged over about 0.1 eV.", "A label such as Y1 counts that element's sites, in the structure's order.", "The formation energy is relative to hcp Y (ferromagnetic in r²SCAN, unlike the real metal; the moments lower that metal by about 40 meV per Y atom), ferromagnetic fcc Ni and fcc Rh.", "Our list of phases has no other structure of this formula, so none was compared."], "values": {"formation_energy_eV_per_atom": -0.513, "energy_above_hull_meV_per_atom": 37, "cohesive_energy_eV_per_atom": 5.0, "band_gap_eV": 0.0, "states_at_fermi_level_per_eV_per_atom": 0.7, "unenhanced_sommerfeld_coefficient_mJ_per_K2_per_mol_of_atoms": 1.65, "density_g_per_cm3": 6.18, "volume_Å3_per_atom": 23.03, "magnetic_order": "none", "dimensions_of_bonding": 3, "is_polar": false, "nearest_neighbours_Å": {"Ni–Ni": 2.37, "Y–Rh": 2.88}, "neighbours": {"Y1": "2 Rh at 2.92 Å, 3 Ni (2 at 2.92 and 1 at 2.94 Å) and 5 Y (1 at 3.40, 2 at 3.48 and 2 at 3.60 Å)", "Y2": "3 Rh (2 at 2.88 and 1 at 2.93 Å), 1 Ni at 2.90 Å and 7 Y at 3.39 to 3.49 Å", "Y3": "3 Rh (2 at 2.94 and 1 at 3.43 Å), 3 Ni (1 at 2.94 and 2 at 2.97 Å) and 8 Y at 3.49 to 3.86 Å", "Ni": "2 Ni at 2.37 Å (114° apart) and 7 Y at 2.90 to 2.97 Å", "Rh": "8 Y (7 at 2.88 to 2.94 and 1 at 3.43 Å)"}, "shortest_distances_of_other_pairs_Å": {"Rh–Rh": 3.97}, "lowest_mixture_of_other_formulas": [{"formula": "YNi", "space_group": "Pnma", "share_of_atoms": 0.4, "formation_energy_eV_per_atom": -0.374, "structure_is_from": "the Materials Project"}, {"formula": "Y5Rh3", "space_group": "P4/ncc", "share_of_atoms": 0.32, "formation_energy_eV_per_atom": -0.737, "structure_is_by_analogy": true}, {"formula": "Y5Rh2", "space_group": "C2/c", "share_of_atoms": 0.28, "formation_energy_eV_per_atom": -0.586, "structure_is_by_analogy": true}], "energy_above_that_mixture_meV_per_atom": 37}, "structure": {"cell": {"a": 7.392, "b": 3.965, "c": 8.311, "beta": 108.99}, "sites": [["Y", "2e", 0.0996, 0.25, 0.2416], ["Y", "2e", 0.3041, 0.25, 0.9296], ["Y", "2e", 0.6394, 0.25, 0.396], ["Ni", "2e", 0.0536, 0.25, 0.5794], ["Rh", "2e", 0.6335, 0.25, 0.8064]], "relaxed_in": "r²SCAN", "before_relaxation": {"source": "a calculated one from the Alexandria database", "space_group": "P2_1/m", "cell": {"a": 7.47, "b": 3.971, "c": 8.324, "beta": 108.93}, "sites": [["Y", "2e", 0.0966, 0.25, 0.2419], ["Y", "2e", 0.306, 0.25, 0.9317], ["Y", "2e", 0.6394, 0.25, 0.3975], ["Ni", "2e", 0.0569, 0.25, 0.5825], ["Rh", "2e", 0.6321, 0.25, 0.8027]]}}, "notes_on_the_results": {"notes": ["The relaxed crystal is itself among the listed phases, one from Alexandria.", "No lower state came from starting with parallel or opposed spins."]}, "run_times": {"relaxation_and_ground_state": ["The learned potential PET-OMat, first guess at the structure, which DFT may not use (10 atoms): 8 s on 4 vCPUs (AMD EPYC).", "r²SCAN single point, 2 runs (10 atoms): 14 s (144 k-points, light settings) and 25 s (48 k-points, spin-polarised) on 4 vCPUs (AMD EPYC).", "r²SCAN single point, 10 runs (10 atoms): from 10 s to 15 s (both of those: 144 k-points, spin-polarised, light settings) on 16 vCPUs (AMD EPYC), summing to 2.0 min.", "r²SCAN relaxation (10 atoms, 160 k-points, 6 steps): 15 s on 16 vCPUs (AMD EPYC).", "r²SCAN single point with band energies (10 atoms, 192 k-points, bands at 288 k-points): 16 s on 16 vCPUs (AMD EPYC).", "Together these used 44 vCPU-minutes."]}}